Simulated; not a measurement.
{"formula": "BaNb2O6", "space_group": "Pbam", "property": "point defect", "of": {"defect": "interstitial O"}, "method": {"name": "HSE06 supercell at one k-point, with the atoms held where r²SCAN left them after a search in PBEsol, and corrected for its size", "program": "VASP 6.6.1, with our DFT code for the band gap and the permittivities, and pydefect 0.10.1 for the correction", "known_error": "This sort of defect wasn't checked systematically, but donors' levels deeper than 0.1 eV were 0.3 eV from measured ones on average, and anion vacancies' 0.5 eV."}, "notes": ["Charges from +2 to −2 were calculated, in a supercell of 72 atoms whose images lie 9.9 Å apart. There, at one mean-value k-point, away from Γ, VASP relaxed 16 defect structures with PBEsol, and then, with r²SCAN, the best at each charge that the defect held. A relaxation stops, often at its first step in the second functional, once it is predicted to gain under 4 meV more in the first or 8 meV in the second, and that gain is counted. One that runs out of steps may have up to 50 meV left. The size correction (after Kumagai and Oba) uses a static permittivity of 17 to over 200 by axis.", "Only its likeliest places were calculated, so a lower one may have been missed. Only the nearest neighbours are listed, so longer bonds may be left out.", "In such a compound of Nb, HSE06's gap may be too wide as well as too narrow, and the levels' depths err with it.", "The remaining notes are on the crystal's structure and ground state.", "A measured crystal that otherwise matches it is reported with a distortion to a lower symmetry, which the calculated one lacks.", "In a wide-gap oxide of Ti, V, Nb, Ta, Mo or W, the gap in r²SCAN is typically 0 to 15% below the measured edge of absorption, by our tests."], "caution": "Some of these results are doubtful; see the notes after them.", "values": {"host_band_gap_eV": 4.08, "stable_charges": [2, 0, -2], "transition_levels": [{"charges": "+2/0", "above_valence_band_eV": 1.3, "below_conduction_band_eV": 2.78}, {"charges": "0/-2", "above_valence_band_eV": 2.21, "below_conduction_band_eV": 1.87}]}, "structure": {"cell": {"a": 6.13, "b": 10.47, "c": 3.897}, "sites": [["Ba", "2a", 0, 0, 0], ["Nb", "4h", 0.0447, 0.3483, 0.5], ["O", "4g", 0.0925, 0.3483, 0], ["O", "4h", 0.1136, 0.8048, 0.5], ["O", "4h", 0.1955, 0.5397, 0.5]], "relaxed_in": "r²SCAN", "starting_structure": "a measured one from the Crystallography Open Database"}, "ground_state": {"method": "r²SCAN", "program": "our DFT code", "energy_above_hull_meV_per_atom": 0, "magnetic_order": "none"}, "notes_on_the_results": {"notes": ["VASP then ran HSE06 on five of the defect's structures and on the perfect cell, with the atoms held. Those are the states that were stable in r²SCAN or might become so, and the hybrid hasn't tested any other charge. The valence-band top is the perfect cell's highest level, moved by r²SCAN's step from its k-point to the true top, and the gap of 4.1 eV is HSE06's by our DFT code.", "As the Fermi level rises through the gap, the defect's charge goes from +2 to 0, then −2. (+2/0) lies 1.30 eV above the valence-band top and 2.78 eV below the conduction-band bottom. It takes more than one electron at once (negative U), and there the charge +1 lies 0.38 eV higher. (0/−2) lies 2.21 eV above the valence-band top and 1.87 eV below the conduction-band bottom. It takes more than one electron at once (negative U), and there the charge −1 lies 0.47 eV higher.", "Counting from the valence-band top, the study from r²SCAN's energies, in the same gap, has (+2/0) at 1.22 eV; (0/−2) at 2.05 eV.", "At a charge of −2, it has 2 Nb at 1.99 to 2.03 Å, 2 O at 2.35 to 2.39 Å and 1 Ba at 2.62 Å. At a charge of 0, it has 1 O at 1.49 Å, and 2 O atoms have moved 0.6 to 0.8 Å away from it. At a charge of +2, it has 2 O at 1.46 Å, and one O atom has moved 0.9 Å towards it.", "At a charge of +1, HSE06 leaves a force of 2.2 eV/Å, net of any in the perfect cell, on an atom of a localised state that misses being stable by 0.38 eV, so that state might gain up to some tenths of an eV by relaxing.", "The remaining notes are on the crystal's structure and ground state.", "The crystal's relaxation began in space group P2_1/c with 18 atoms in the primitive cell, and ended within 0.03 Å of the higher symmetry of space group Pbam."]}, "run_times": {"this_property": ["Our DFT code, r²SCAN single point (18 atoms, 36 k-points): 12 s on 4 vCPUs (AMD EPYC).", "Our DFT code, r²SCAN single point (18 atoms, 150 k-points): 9 s on 16 vCPUs (AMD EPYC).", "Our DFT code, HSE06 single point with band energies (18 atoms, 30 k-points, bands at 3 k-points): 81 s on 16 vCPUs (Intel Xeon).", "Our DFT code, r²SCAN single point with band energies (18 atoms, 84 k-points, bands at 4 k-points): 15 s on 4 vCPUs (AMD EPYC).", "Our DFT code, r²SCAN DFPT Γ-point phonons, permittivity and Born charges with their ground state (18 atoms, 36 k-points, 36-point k-mesh for the density and further k-points of its own for the field's response): 37 s on 16 vCPUs (AMD EPYC).", "Our DFT code, r²SCAN DFPT Γ-point phonons with their ground state (18 atoms, 150 k-points): 2.1 min on 16 vCPUs (Intel Xeon).", "pydefect, finite-size charge corrections, 19 runs: 2 to 4 s each on 4 vCPUs, summing to 56 s.", "Its runs, timed or not, include those on the perfect crystal, and the semilocal search for the defect's structures."]}}